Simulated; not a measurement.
{"formula": "Y2MoO5", "space_group": "Pnma", "property": "lattice thermal conductivity", "of": {"temperature_K": 600}, "method": {"name": "the phonons' Boltzmann equation with three-phonon, four-phonon and isotope scattering but none by spins, and wave-like tunnelling between branches, on forces from r²SCAN+U", "program": "The DFT code, phono3py 4.13 and FourPhonon 1.3, with our own scripts for the force constants", "known_error": "In our test of r²SCAN near 300 K on 44 crystals that are bonded in three dimensions, it lay typically 13% above single crystals' measured values and 50% above polycrystals', and one in ten was off by a factor of 2. None of those was a metal or a magnet, or held hydrogen."}, "notes": ["The crystal is taken as perfectly ordered, and any mixing of its elements on one kind of site, as in a solid solution, would usually lower the conductivity, and greatly if their masses differ widely.", "The conductivity is a mean over directions, for the perfect lattice as it is at 0 K, whether or not that survives to this temperature.", "The force constants were fitted to the forces in 46 randomly displaced supercells, with Born charges found by perturbation theory with PBEsol+U, on the crystal as relaxed in that, with a U of 4.38 eV on Mo.", "The forces are those of the ferromagnetic state that was calculated, at 0 K. Heat that the spins carry is left out, and so is their scattering of phonons. That scattering would lower the lattice's part, above all where the spins are disordered. In our test at 300 K, MnF₂, MnO and MnTe, and NiO and Fe₂O₃ with a U, came out at 0.7 to 1.4 times their measured conductivities, but Cr₂O₃ at 3.4 times.", "The strongest bonds set the cubic forces' share, which says little of a loosely held atom.", "The carriers' medians are weighted by the heat that each mode carries, and that of the free path needn't be the product of the other two. These medians follow whichever modes still carry the heat, so more scattering can raise them.", "Branches are counted from the lowest at each wavevector.", "The phonons' mesh has 175 wavevectors, and a listed mode's share of the heat is that of all its equivalent wavevectors together. The modes nearest Γ also stand for the longer waves that the mesh misses, so their shares, and those of the lowest frequencies, depend on the mesh.", "Tunnelling between branches is in the conductivity, and is left out of the shares of the heat and of the medians.", "The heat capacity and the diffusivity too are the vibrations' alone.", "Wavevectors q are in the reciprocal axes of the conventional cell.", "The remaining notes are on the crystal's structure and ground state.", "The gap in r²SCAN+U may be too narrow, but a U on Mo or W can also open a gap in a crystal that is really a metal.", "r²SCAN+U can choose the wrong magnetic order, or give one to a crystal that really has none."], "caution": "The crystal's structure or ground state is in some doubt; see the notes after the results.", "values": {"conductivity_W_per_m_K": 4.2, "conductivity_by_axis_W_per_m_K": {"a": 3.7, "b": 5.2, "c": 3.8}, "isotopically_pure_conductivity_W_per_m_K": 4.3, "conductivity_in_100_nm_grains_W_per_m_K": 3.4, "conductivity_by_axis_within_one_100_nm_grain_W_per_m_K": {"a": 2.9, "b": 4.3, "c": 3.1}, "frequency_below_which_heat_is_carried_in_100_nm_grains_cm-1": {"50%": 92, "90%": 234}, "percent_of_heat_by_the_lowest_three_branches_in_100_nm_grains": 55, "lattice_thermal_diffusivity_mm2_per_s": 1.2, "isochoric_heat_capacity_MJ_per_m3_K": 3.4, "heat_carriers": {"median_free_path_nm": 19, "median_speed_km_per_s": 3.8, "median_lifetime_ps": 5.0, "percent_of_heat_capacity_that_carries_half_the_heat": 0.51}, "frequency_below_which_heat_is_carried_cm-1": {"50%": 82, "90%": 205}, "percent_of_heat_by_frequency_cm-1": {"0 to 50": 21, "50 to 100": 44, "100 to 150": 15, "150 to 200": 9, "200 to 250": 4, "250 to 300": 2, "300 to 350": 1, "over 350": 4}, "percent_of_heat_by_branch": {"1": 22, "2": 24, "3": 19, "4": 5, "5": 2, "6": 2, "7 to 96": 27}, "modes_that_carry_the_most_heat": [{"branch": 3, "at": "q = (0, 1/5, 0)", "equivalent_wavevectors": 2, "frequency_cm-1": 82, "speed_km_per_s": 7.8, "lifetime_ps": 9.2, "percent_of_heat": 4.9}, {"branch": 3, "at": "q = (1/5, 0, 0)", "equivalent_wavevectors": 2, "frequency_cm-1": 48, "speed_km_per_s": 6.5, "lifetime_ps": 17, "percent_of_heat": 3.7}, {"branch": 2, "at": "q = (1/5, 1/5, 1/7)", "equivalent_wavevectors": 8, "frequency_cm-1": 61, "speed_km_per_s": 3.9, "lifetime_ps": 9.8, "percent_of_heat": 3.4}, {"branch": 3, "at": "q = (1/5, 1/5, 0)", "equivalent_wavevectors": 4, "frequency_cm-1": 92, "speed_km_per_s": 6.7, "lifetime_ps": 5.2, "percent_of_heat": 3.1}, {"branch": 2, "at": "q = (1/5, 1/5, 0)", "equivalent_wavevectors": 4, "frequency_cm-1": 51, "speed_km_per_s": 3.9, "lifetime_ps": 14, "percent_of_heat": 2.8}, {"branch": 3, "at": "q = (1/5, 0, 1/7)", "equivalent_wavevectors": 4, "frequency_cm-1": 72, "speed_km_per_s": 5.9, "lifetime_ps": 7.1, "percent_of_heat": 2.8}, {"branch": 1, "at": "q = (1/5, 0, 0)", "equivalent_wavevectors": 2, "frequency_cm-1": 27, "speed_km_per_s": 3.8, "lifetime_ps": 35, "percent_of_heat": 2.7}, {"branch": 3, "at": "q = (0, 0, 1/7)", "equivalent_wavevectors": 2, "frequency_cm-1": 56, "speed_km_per_s": 6.7, "lifetime_ps": 8.8, "percent_of_heat": 2.6}], "heat_capacity_weighted_anharmonic_linewidth_percent_of_frequency": 3.6, "cubic_forces_at_classical_thermal_displacements_percent_of_harmonic": 17, "four_phonon_percent_of_heat_carrying_phonons_scattering": 6, "tunnelling_percent_of_conductivity": 19}, "structure": {"cell": {"a": 9.566, "b": 6.512, "c": 5.84}, "sites": [["Y", "8d", 0.1735, 0.001, 0.0286], ["Mo", "4c", 0.4994, 0.25, 0.9444], ["O", "4c", 0.0037, 0.25, 0.9309], ["O", "4c", 0.1832, 0.25, 0.3392], ["O", "4c", 0.2918, 0.25, 0.8188], ["O", "8d", 0.0901, 0.5306, 0.6562]], "relaxed_in": "r²SCAN+U (U = 2.7 eV on Mo)", "starting_structure": "a calculated one from the Alexandria database"}, "ground_state": {"method": "r²SCAN+U", "program": "dft", "energy_above_hull_meV_per_atom": 33, "magnetic_order": "ferromagnetic", "kind_of_order_is_decided_in_this_method": false}, "notes_on_the_results": {"notes": ["The conductivity would be 5% higher without four-phonon scattering, and unchanged in the relaxation-time approximation.", "Our own correction for the longest sound waves, which phono3py's mesh samples poorly, gives 14% of the conductivity.", "The grains' walls are taken to scatter every phonon. The conductivity in grains includes 0.82 W/(m K) of tunnelling, which was calculated again with the walls' scattering added to the modes' widths. The values by axis within one grain include tunnelling.", "Tunnelling isn't calculated again for the mean values without four-phonon scattering and with one isotope of each element, but is held at 0.81 W/(m K).", "By the fitted force constants, the lowest optical mode at Γ is 91 cm⁻¹, with 94% of its kinetic energy on Y; and the lowest mode of the waves that double the cell, at q = (1/2, 0, 0), is 64 cm⁻¹, moving the atoms mostly along c, with 59% of its kinetic energy on Y, 22% on Mo and 19% on O. A mode can be low because its atoms are heavy, so these shares needn't show which atom is held most loosely.", "A separate calculation of its harmonic spectrum, by frozen waves, found no imaginary mode at its own wavevectors.", "The remaining notes are on the crystal's structure and ground state.", "The magnetic order is undecided, since the lowest states are too close to rank with confidence.", "The gap depends on the order: in r²SCAN+U and on the same k-points, another state, with opposed spins and no net moment, has a gap that is 0.46 eV wider.", "A U works against bonds between atoms of Mo or W, and favours moments in their place. In this crystal, atoms of Mo or W have moments, and their polyhedra share edges or faces. Not all such neighbours really bond. But if these do, their moments, their couplings and the gap may be false, and a form with shorter bonds may be more stable. An oxide may also seem much more stable than it is: of 36 with such moments, the U lowered the energy above the hull in 28, and by over 100 meV per atom in 11."]}, "run_times": {"this_property": ["Drawing of randomly displaced supercells: 2 s on 4 vCPUs (AMD EPYC).", "r²SCAN+U single point, 50 runs (spin-polarised): from 20 s (96 atoms, 4 k-points) to 2.4 min (160 atoms, 6 k-points) on 16 vCPUs, summing to 51 min.", "PBEsol+U single point, 2 runs (32 atoms, 24 k-points, spin-polarised): 17 to 19 s each on 4 vCPUs (AMD EPYC).", "PBEsol+U single point (32 atoms, 120 k-points, spin-polarised): 19 s on 16 vCPUs (AMD EPYC).", "PBEsol+U search for the lowest filling of the orbitals (32 atoms, 8 k-points, spin-polarised, light settings): 29 s on 4 vCPUs (AMD EPYC).", "PBEsol+U relaxation (32 atoms, 24 k-points, spin-polarised, 6 steps): 19 s on 16 vCPUs (AMD EPYC).", "PBEsol+U single point with band energies, 2 runs (32 atoms, 120 k-points, spin-polarised): 15 s (bands at 11 k-points) and 42 s (bands at 67 k-points) on 16 vCPUs (AMD EPYC).", "PBEsol+U DFPT permittivity and Born charges with their ground state (32 atoms, 54 k-points, further k-points of its own for the field's response, spin-polarised): 82 s on 16 vCPUs (AMD EPYC).", "phono3py and FourPhonon, phonon Boltzmann transport with three-phonon scattering and randomly sampled four-phonon processes, after a fit of force constants to given forces (32 atoms, 175 three-phonon q-points): 7.5 min on 16 vCPUs (AMD EPYC).", "Together these used 17 vCPU-hours."]}}